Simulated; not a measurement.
{"formula": "SnTe2", "space_group": "Pbca", "property": "optical response and colour of a metal", "method": {"name": "r²SCAN+rVV10", "program": "dft", "known_error": "In our tests on 21 metals, its reflectance near 633 nm missed the measured one by 4 percentage points in the median, but by 19 to 28 in copper, TiN and AuAl₂, and in an earlier test by 38 in VN."}, "notes": ["The spectrum is that of independent particles, without local fields or spin–orbit coupling. The free electrons' damping isn't calculated, but taken as 0.1 eV. The transitions between bands are smeared by 0.1 eV, and their lifetimes, which would smooth peaks and dips, are left out.", "A reflectance is a flat surface's at normal incidence, and the colour is that of its mirror reflection in daylight. They and ε are means over polarisations. The film is free-standing and has that mean ε, and the sunlight is AM1.5G. The sphere is far smaller than the wavelength, and a value for a range is a mean over photon energy. The dip is the lowest clear local minimum from 390 to 750 nm, and its place is only rough.", "The remaining notes are on the crystal's structure and ground state.", "The crystal's structure is within 0.1 Å of space group Pa-3."], "caution": "Some of these results are doubtful; see the notes after them.", "structure": {"cell": {"a": 7.51, "b": 7.566, "c": 7.558}, "sites": [["Sn", "4a", 0, 0, 0], ["Te", "8c", 0.1047, 0.1069, 0.3932]], "relaxed_in": "r²SCAN+rVV10", "starting_structure": "a calculated one from the Open Quantum Materials Database"}, "values": {"unscreened_plasma_energy_of_free_electrons_eV": null, "lowest_plasmon_eV": null, "interband_onset_eV": null, "reflectance_percent": {"450 nm": 43, "550 nm": 39, "633 nm": 41, "650 nm": 41}, "permittivity_at_633_nm": {"ε1": 11, "ε2": 13}, "dip_in_reflectance": {"wavelength_nm": 570, "reflectance_percent": 39}, "interband_ε2": {"0.5 eV": 7.0, "0.75 eV": 11, "1 eV": 15, "1.25 eV": 12, "1.5 eV": 13, "2 eV": 13, "3 eV": 16, "5 eV": 7.9}, "colour_CIELAB": {"L*": 69, "a*": 2, "b*": -4, "C*": 5}, "sunlight_absorbed_by_an_opaque_piece_percent": 58, "daylight_through_a_10_nm_film_percent": 33, "absorption_of_a_small_sphere_in_water_um2_per_um3": {"400 to 700 nm": 9.3, "700 to 1350 nm": 4.1}, "mean_interband_ε2_from_800_to_2500_nm": 12}, "ground_state": {"method": "r²SCAN+rVV10", "program": "dft", "energy_above_hull_meV_per_atom": 91, "magnetic_order": "none"}, "notes_on_the_results": {"notes": ["In this method it is a semimetal, whose few free carriers depend on how the Fermi level is smeared. Their plasma energy comes out about 1.4 eV (1.3 along a, 1.4 along b and 1.3 along c), which is too rough to count as a value, and the plasmon gets none either.", "Up to 8 eV, the mean ε₂ of the transitions between bands has local peaks of 15 at 1.0 eV, 18 at 3.2 eV and 17 at 4.2 eV. It is already over 1 at 0.3 eV, the lowest energy that is looked at, so no onset is given.", "The absorption of a small sphere of it in water has no strong, clear peak between 0.5 and 5 eV, but rises to 67 μm² per μm³ by 5 eV. The sphere's plasmon needs ε₁ near −3.5 and a small ε₂.", "The remaining notes are on the crystal's structure and ground state.", "Another structure of this formula, one built by analogy with a form of SnS₂, in space group P6_3mc, lies 48 meV per atom below the crystal.", "Spin–orbit coupling takes the ground state's density of states at the Fermi level from 0.17 to 0.23 per eV per atom."]}, "run_times": {"this_property": ["r²SCAN+rVV10 single point with independent-particle optics (12 atoms, 128 k-points, 114 empty bands): 29 min on 16 vCPUs (AMD EPYC)."]}}